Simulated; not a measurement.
{"formula": "WO(P2O7)", "space_group": "C2/m", "property": "spin–orbit splittings at the band edges", "method": {"name": "r²SCAN with spin–orbit coupling", "program": "dft", "known_error": "In our tests on 11 semiconductors with no atom heavier than tellurium, r²SCAN's split-off energies were typically 5% under the measured ones (in Carrier and Wei, arXiv:cond-mat/0403409), while its gaps are usually too narrow, and its spin splittings have had only one test against measurement (Sakano et al., arXiv:1205.3005)."}, "notes": ["The bands, and so the gap, were made self-consistent with spin–orbit coupling, with no atom moved.", "The crystal has an inversion, which with time reversal keeps every level twofold, so no band's spins are split.", "Coordinates of k are in the reciprocal axes of the conventional cell.", "The remaining notes are on the crystal's structure and ground state.", "The gap in r²SCAN+rVV10 is typically 20 to 30% too narrow, by our tests."], "values": {"r²SCAN_gap_without_the_coupling_eV": 2.53, "r²SCAN_gap_with_the_coupling_eV": 2.52, "valence_top_at": "zone-boundary point k = (0, 0, 0.5)", "conduction_bottom_at": "zone-boundary point k = (1, 0, 0)", "valence_spin_splitting_meV": 0, "valence_spin_splitting_coefficient_α_eV_Å": 0, "conduction_spin_splitting_meV": 0, "conduction_spin_splitting_coefficient_α_eV_Å": 0}, "structure": {"cell": {"a": 15.391, "b": 5.148, "c": 6.901, "beta": 102.55}, "sites": [["W", "4i", 0.0996, 0, 0.2943], ["P", "4i", 0.3365, 0, 0.9531], ["P", "4i", 0.3406, 0, 0.3866], ["O", "4i", 0.0126, 0, 0.7554], ["O", "4i", 0.2424, 0, 0.3611], ["O", "4i", 0.2399, 0, 0.8814], ["O", "4i", 0.3733, 0, 0.1872], ["O", "8j", 0.112, 0.2648, 0.1088], ["O", "8j", 0.1141, 0.2621, 0.5012]], "relaxed_in": "r²SCAN+rVV10", "starting_structure": "a calculated one from the Materials Project"}, "ground_state": {"method": "r²SCAN+rVV10", "program": "dft", "energy_above_hull_meV_per_atom": 0, "magnetic_order": "none"}, "notes_on_the_results": {"notes": ["Without the coupling, neither edge is a threefold level that lies clear of the other bands, so no split-off energy is given."]}, "run_times": {"this_property": ["r²SCAN single point (22 atoms, 48 k-points): 13 s on 4 vCPUs (Intel Xeon).", "r²SCAN single point (22 atoms, 144 k-points): 5 s on 16 vCPUs (AMD EPYC).", "r²SCAN single point with band energies, 2 runs (22 atoms, 48 k-points): 4 s (bands at 38 k-points) and 6 s (bands at 78 k-points) on 16 vCPUs (AMD EPYC).", "r²SCAN+SOC single point with band energies (22 atoms, 48 k-points, with a search for the band edges): 2.9 min on 16 vCPUs (AMD EPYC).", "Together these used 51 vCPU-minutes."]}}